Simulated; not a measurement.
{"formula": "Ba6AuAs", "space_group": "P-31c", "property": "electric field gradients and quadrupole couplings", "method": {"name": "r²SCAN", "program": "dft", "known_error": "These runs use the DFT code's usual PAW data, as the ground state did."}, "notes": ["The gradients are for atoms at rest. Vzz is the tensor's principal value of largest size. A coupling is the size of eQVzz/h, for the isotope's tabulated quadrupole moment Q (Stone, IAEA, INDC(NDS)-0833, 2021).", "Spin–orbit coupling is left out, which can move the gradients at and beside Au. In our tests it moved some heavy elements' by next to nothing, and Bi's in Bi₂Se₃ by over half.", "The gradients are those of the magnetic state, whose order, uneven filling of the orbitals or slight distortion can give a site a gradient or an asymmetry that the structure's symmetry forbids. Where it makes a site's atoms differ, the largest is given. An NQR line leaves out the hyperfine field of that order, which would split it.", "The remaining notes are on the crystal's structure and ground state.", "r²SCAN can give a metal moments that are too large, or that the real one lacks, and can choose the wrong order."], "caution": "Some of these results are doubtful; see the notes after them.", "structure": {"cell": {"a": 8.049, "c": 15.532}, "sites": [["Ba", "12i", 0.0048, 0.3272, 0.1252], ["Au", "2c", "1/3", "2/3", 0.25], ["As", "2b", 0, 0, 0]], "relaxed_in": "r²SCAN", "starting_structure": "a calculated one from the Alexandria database"}, "values": {"sites": {"Ba": {"Vzz_1e21_V_per_m2": -14.5, "asymmetry": 0.21, "isotope": "137Ba", "quadrupole_coupling_size_MHz": 82.7, "highest_NQR_line_MHz": 41.7}, "Au": {"Vzz_1e21_V_per_m2": -1.88, "asymmetry": 0.0, "Vzz_axis": "along c", "isotope": "197Au", "quadrupole_coupling_size_MHz": 24.9, "highest_NQR_line_MHz": 12.5}, "As": {"Vzz_1e21_V_per_m2": -1.71, "asymmetry": 0.0, "isotope": "75As", "quadrupole_coupling_size_MHz": 12.9, "highest_NQR_line_MHz": 6.45}}}, "ground_state": {"method": "r²SCAN", "program": "dft", "energy_above_hull_meV_per_atom": null, "magnetic_order": "ferromagnetic", "kind_of_order_is_decided_in_this_method": false}, "notes_on_the_results": {"notes": ["The gradient at Au is less sure than the known error says. Those of linear gold(I) were 11 to 38% too small, and those of square-planar gold(III) up to 1.9 mm/s off, most of all where the measured one is near zero.", "At Ba and As, a coarser mesh of k-points may change the gradient by up to a quarter, or by 0.04 × 10²¹ V/m² where it is small.", "The remaining notes are on the crystal's structure and ground state.", "The magnetic order is undecided, since no order with opposed spins was tried.", "We don't give the energy above the hull, which is in doubt."]}, "run_times": {"this_property": ["r²SCAN single point with electric field gradients (16 atoms, 256 k-points, spin-polarised): 1.8 min on 16 vCPUs (Intel Xeon).", "r²SCAN single point with electric field gradients on a coarser k-mesh as a check (16 atoms, 144 k-points, spin-polarised): 4.8 min on 16 vCPUs (Intel Xeon).", "Together these used 1.7 vCPU-hours."]}}